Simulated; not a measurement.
{"series": "CH3OH* + Br* → CH3O* + HBr*, on the clean faces of conductors", "what_changes": "the face", "about": "These values are gathered from the members' own records, and the series may have further members that aren't given here. A pair of members is compared in the methods that have both. The methods disagree on it if two put it in opposite orders, each by more than any stated margin, and it's otherwise too close to tell if one is within that margin. Signs are counted likewise. A percentage is null where the mean size is within the margin. Agreement between methods doesn't show that they're right.", "quantities": [{"quantity": "the reaction's energy, in eV", "methods_and_checks": ["Plane-wave PAW DFT. rev-vdW-DF2 made the structures and vibrations, from starts that learned potentials proposed, and r²SCAN+rVV10, optB88-vdW and RPBE are single points on those structures. optB88-vdW is close kin to rev-vdW-DF2, so their agreement shows little, and RPBE has no dispersion, so it binds large fragments too weakly. A star marks what is adsorbed. Each fragment is alone in its cell on a clean face, where a film that grows is crowded and rough. Energies are electronic, with no zero-point energy unless they say so. Against 9 binding energies of H, O and small molecules on Ru, Rh and Ir, derived from measurements, the mean absolute error was 0.33 eV (29% of the mean size) in rev-vdW-DF2, 0.49 (43%) in r²SCAN+rVV10, 0.33 (29%) in optB88-vdW and 0.29 (25%) in RPBE. In rev-vdW-DF2, all of them were too strong. RPBE's error is mostly that of NH₃ and two alkanes, which it binds too weakly or not at all. In rev-vdW-DF2, 7 differences between them of over 0.2 eV (0.61 on average) were 25% off, and 100% had the right sign. So rev-vdW-DF2 missed our pass mark (0.2 eV and 25%, with differences under 50% off and 85% right in sign). Trends between faces are barely tested. No measured case had a halogen, a precursor or a large ligand, or was on Mo or a compound."], "members": [{"member": "Mo(110)", "rev-vdW-DF2": 0.98, "r²SCAN+rVV10": 1.08, "optB88-vdW": 0.98, "RPBE": 1.19}, {"member": "Mo(111)", "rev-vdW-DF2": 1.38, "r²SCAN+rVV10": 1.53, "optB88-vdW": 1.35, "RPBE": 1.43}, {"member": "Mo(321)", "rev-vdW-DF2": 1.0, "r²SCAN+rVV10": 1.12, "optB88-vdW": 0.99, "RPBE": 1.08}, {"member": "W(110)", "rev-vdW-DF2": 1.02, "r²SCAN+rVV10": 1.12, "optB88-vdW": 0.98, "RPBE": 1.12}], "agreement": {"margin": 0.05, "all methods but RPBE": {"on_each_member's_sign": {"agree": 4, "disagree": 0}, "on_each_pair's_order": {"agree": 3, "disagree": 0, "too_close_to_tell": 3}}, "all methods": {"on_each_member's_sign": {"agree": 4, "disagree": 0}, "on_each_pair's_order": {"agree": 3, "disagree": 0, "too_close_to_tell": 3}}, "r²SCAN+rVV10 against rev-vdW-DF2": {"on_each_member's_sign": {"agree": 4, "disagree": 0}, "on_each_pair's_order": {"agree": 3, "disagree": 0, "too_close_to_tell": 3}, "mean_difference": 0.118, "mean_absolute_difference_as_percent_of_the_mean_size": 10.7, "mean_absolute_difference_in_changes_between_members_as_percent_of_their_mean_size": 13.9}, "optB88-vdW against rev-vdW-DF2": {"on_each_member's_sign": {"agree": 4, "disagree": 0}, "on_each_pair's_order": {"agree": 3, "disagree": 0, "too_close_to_tell": 3}, "mean_difference": -0.02, "mean_absolute_difference_as_percent_of_the_mean_size": 1.8, "mean_absolute_difference_in_changes_between_members_as_percent_of_their_mean_size": 11.5}, "RPBE against rev-vdW-DF2": {"on_each_member's_sign": {"agree": 4, "disagree": 0}, "on_each_pair's_order": {"agree": 3, "disagree": 0, "too_close_to_tell": 3}, "mean_difference": 0.11, "mean_absolute_difference_as_percent_of_the_mean_size": 10.0, "mean_absolute_difference_in_changes_between_members_as_percent_of_their_mean_size": 41.0}}}, {"quantity": "the barrier, as the rise from the reactants to the highest of them, the top and the products, in eV", "methods_and_checks": ["Plane-wave PAW DFT. rev-vdW-DF2 made the structures and vibrations, from starts that learned potentials proposed, and r²SCAN+rVV10, optB88-vdW and RPBE are single points on those structures. optB88-vdW is close kin to rev-vdW-DF2, so their agreement shows little, and RPBE has no dispersion, so it binds large fragments too weakly. A star marks what is adsorbed. Each fragment is alone in its cell on a clean face, where a film that grows is crowded and rough. Energies are electronic, with no zero-point energy unless they say so. Against 15 barriers of small molecules on Ru, Rh, Ir and NiAl, derived from measurements (three are those of functionals that match molecular beams, one of them RPBE), the mean absolute error was 0.41 eV (46% of the mean size) in rev-vdW-DF2, 0.50 (55%) in r²SCAN+rVV10, 0.35 (39%) in optB88-vdW and 0.16 (18%) in RPBE. On average rev-vdW-DF2 put the 7 from the gas 0.56 eV (77%) too low, the 5 splittings on the surface 0.29 eV (31%) too low and the 3 recombinations 0.28 eV (22%) too high. In rev-vdW-DF2, 29 differences between them of over 0.2 eV (0.87 on average) were 58% off, and 86% had the right sign. So rev-vdW-DF2 missed our pass mark (0.2 eV and 25%, with differences under 50% off and 85% right in sign). RPBE met it. Trends between faces are barely tested. No measured case had a halogen, a precursor or a large ligand, or was on Mo or a silicide."], "members": [{"member": "Mo(110)", "rev-vdW-DF2": 1.31, "r²SCAN+rVV10": 1.43, "optB88-vdW": 1.29, "RPBE": 1.54}, {"member": "Mo(111)", "rev-vdW-DF2": 1.51, "r²SCAN+rVV10": 1.75, "optB88-vdW": 1.46, "RPBE": 1.43}, {"member": "Mo(321)", "rev-vdW-DF2": 1.18, "r²SCAN+rVV10": 1.27, "optB88-vdW": 1.16, "RPBE": 1.28}, {"member": "W(110)", "rev-vdW-DF2": 1.3, "r²SCAN+rVV10": 1.44, "optB88-vdW": 1.27, "RPBE": 1.47}], "agreement": {"margin": 0.05, "all methods but RPBE": {"on_each_member's_sign": {"agree": 4, "disagree": 0}, "on_each_pair's_order": {"agree": 5, "disagree": 0, "too_close_to_tell": 1}}, "all methods": {"on_each_member's_sign": {"agree": 4, "disagree": 0}, "on_each_pair's_order": {"agree": 3, "disagree": 1, "too_close_to_tell": 2}}, "r²SCAN+rVV10 against rev-vdW-DF2": {"on_each_member's_sign": {"agree": 4, "disagree": 0}, "on_each_pair's_order": {"agree": 5, "disagree": 0, "too_close_to_tell": 1}, "mean_difference": 0.147, "mean_absolute_difference_as_percent_of_the_mean_size": 11.1, "mean_absolute_difference_in_changes_between_members_as_percent_of_their_mean_size": 47.0}, "optB88-vdW against rev-vdW-DF2": {"on_each_member's_sign": {"agree": 4, "disagree": 0}, "on_each_pair's_order": {"agree": 5, "disagree": 0, "too_close_to_tell": 1}, "mean_difference": -0.03, "mean_absolute_difference_as_percent_of_the_mean_size": 2.3, "mean_absolute_difference_in_changes_between_members_as_percent_of_their_mean_size": 10.0}, "RPBE against rev-vdW-DF2": {"on_each_member's_sign": {"agree": 4, "disagree": 0}, "on_each_pair's_order": {"agree": 3, "disagree": 1, "too_close_to_tell": 2}, "mean_difference": 0.105, "mean_absolute_difference_as_percent_of_the_mean_size": 10.9, "mean_absolute_difference_in_changes_between_members_as_percent_of_their_mean_size": 100.0}}}]}